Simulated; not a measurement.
{"formula": "SeCl4", "space_group": "C2/c", "property": "relaxed structure and ground state", "method": {"name": "PBEsol", "program": "VASP 6.6.1", "in_general": "The crystal is relaxed with density functional theory in VASP, a plane-wave PAW code, using PBEsol, a GGA functional, with spin. DFT starts from a learned potential's guess (PET-MAD or PET-OMat) where that lies near the starting structure, and from the starting structure too where the guess goes far. A few collinear magnetic orders are tried wherever a moment survives, and the relaxation keeps the starting symmetry unless such an order lowers it. All this is at 0 K, for perfectly ordered crystals, without zero-point energy, spin–orbit coupling, a Hubbard U or long-range dispersion forces. VASP gives the energies, forces and stresses, and our own optimiser moves the atoms and the cell, with the stress corrected for the finite cutoff."}, "structure": {"cell": {"a": 17.27, "b": 9.93, "c": 15.532, "beta": 115.4}, "sites": [["Se", "8f", 0.0009, 0.2351, 0.3824], ["Se", "8f", 0.1305, 0.4745, 0.8111], ["Cl", "8f", 0.0006, 0.4907, 0.8665], ["Cl", "8f", 0.001, 0.0132, 0.3705], ["Cl", "8f", 0.1038, 0.247, 0.0728], ["Cl", "8f", 0.1067, 0.2478, 0.5261], ["Cl", "8f", 0.1188, 0.252, 0.8044], ["Cl", "8f", 0.117, 0.2522, 0.3054], ["Cl", "8f", 0.224, 0.4871, 0.7495], ["Cl", "8f", 0.2253, 0.4834, 0.9619]], "relaxed_in": "PBEsol", "starting_structure": "a measured one from the Crystallography Open Database", "before_relaxation": {"space_group": "C2/c", "cell": {"a": 16.548, "b": 9.81, "c": 15.029, "beta": 116.95}, "sites": [["Se", "8f", 0.0031, 0.2327, 0.3896], ["Se", "8f", 0.1404, 0.4714, 0.8175], ["Cl", "8f", 0.0012, 0.486, 0.8734], ["Cl", "8f", 0.0019, 0.0126, 0.3757], ["Cl", "8f", 0.1036, 0.2456, 0.0665], ["Cl", "8f", 0.114, 0.2448, 0.5376], ["Cl", "8f", 0.1299, 0.2492, 0.8092], ["Cl", "8f", 0.1309, 0.2475, 0.3143], ["Cl", "8f", 0.2363, 0.4841, 0.7573], ["Cl", "8f", 0.239, 0.4748, 0.9737]]}}, "values": {"volume_Å3_per_atom": 30.07, "density_g_per_cm3": 2.44, "formation_energy_eV_per_atom": -0.437, "band_gap_eV": 3.05, "least_direct_gap_eV": 3.1, "magnetic_order": "none"}, "measured": ["Measured at an unlisted temperature: a = 16.548 Å, b = 9.810 Å, c = 15.029 Å and β = 116.95° (Zeitschrift für Naturforschung B 36, 1516, 1981; COD 7221331). The relaxed volume is 10.6% larger. In the measured cell, the relaxed fractional coordinates put every atom within 0.24 Å of its measured place."], "notes_on_the_results": {"notes": ["Relaxed SeCl₄: space group C2/c, 40 atoms in the primitive cell, 30.07 Å³ per atom, 2.44 g/cm³", "Neighbours: Se1 and Se2 have 6 Cl (3 at 2.20 to 2.22 and 3 at 2.72 to 2.75 Å) [SeCl₃ trigonal pyramid]. Cl1 and Cl6 have 3 Se at 2.72 to 2.75 Å. Cl2, Cl3, Cl4, Cl5, Cl7 and Cl8 have 1 Se at 2.20 to 2.22 Å.", "The strongest bonds, judged by their lengths, form separate Se₄Cl₁₆ groups, and the shortest contact between those is Cl–Cl at 3.71 Å.", "Formation energy: −0.437 eV per atom, from trigonal Se (space group P3_121) and Cl₂ molecules.", "Magnetism: no moments survive from a start with parallel spins.", "Band gap (PBEsol): 3.05 eV, indirect, from a point near k = (0.83, 0.06, −0.33) to the zone-boundary point k = (0.5, 0.5, 0). The least direct gap is 3.10 eV, at a point near k = (0.32, 0.56, 0). Here k is in the reciprocal axes of the conventional cell."]}, "run_times": {"this_calculation": ["The learned potential PET-MAD, first guess at the structure, which DFT may not use (40 atoms): 12 s on 4 vCPUs (AMD EPYC).", "VASP, PBEsol single point (40 atoms, 9 k-points, spin-polarised, light settings): 2.1 min on 32 vCPUs (AMD EPYC).", "The learned potential PET-OMat, finite-difference Hessian to precondition DFT's relaxation, 2 runs (40 atoms): 11 to 14 s each on 4 vCPUs (AMD EPYC).", "VASP, PBEsol relaxation, 2 runs (40 atoms): 6.4 min (18 k-points, 3 steps) and 11 min (9 k-points, 8 steps) on 32 vCPUs.", "VASP, PBEsol single point with band energies (40 atoms, 15 k-points, bands at 74 k-points): 13 min on 32 vCPUs (AMD EPYC).", "Together these used 17 vCPU-hours."]}}